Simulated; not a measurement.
{"series": "A free film of ZrO2 with faces that come from the fluorite cube's {111}, 5 layers of cations thick, at its crystal's own lattice, with 1 × (HF taken up) on each face of the cell", "what_changes": "the phase and its face", "about": "These values are gathered from the members' own records, and the series may have further members that aren't given here. A pair of members is compared in the methods that have both. The methods disagree on it if two put it in opposite orders, each by more than any stated margin, and it's otherwise too close to tell if one is within that margin. Signs are counted likewise. A percentage is null where the mean size is within the margin. Agreement between methods doesn't show that they're right.", "quantities": [{"quantity": "the mean surface energy of its two faces, against free HF at 0 K, in J/m²", "methods_and_checks": ["Single points, in VASP unless another code is named, on r²SCAN+rVV10 structures that the learned potential PET-MAD searched, at 0 K with static nuclei. One-shot HSE06 is HSE06's energy and levels on r²SCAN+rVV10's orbitals, without self-consistency. It hasn't been checked against measurements. A search with twice the effort, from another seed, found a lower form, by over 0.02 J/m², in 3 of 34 films with an ending or moved ions that keep their phase. The largest gain was 0.09 J/m², or 8% of their mean surface energy. The records give the forms so found, but a film with no such start may have missed as much."], "members": [{"member": "cubic (Fm-3m), (111)", "note": "It has left its phase, as it was cut, and its middle fits the tetragonal (P4₂/nmc) crystal."}, {"member": "cubic P-43m (the rhombohedral R3m phase before any strain), (111)", "note": "It has left its phase, as it was cut, and its middle fits the tetragonal (P4₂/nmc) crystal. Its cut leaves two unlike faces."}, {"member": "monoclinic (P2₁/c), (-111)", "r²SCAN+rVV10": 0.599, "r²SCAN": 0.432, "PBEsol": 0.437, "LDA": 0.522, "one-shot HSE06": 0.422}, {"member": "monoclinic (P2₁/c), (111)", "r²SCAN+rVV10": 0.827, "r²SCAN": 0.636, "PBEsol": 0.617, "LDA": 0.738, "one-shot HSE06": 0.588}, {"member": "non-polar orthorhombic (Pbcn), (111)", "note": "A film that we count as having left this phase is 0.21 J/m² lower in r²SCAN+rVV10. ZrO2's free Pbcn crystal isn't quite a minimum in r²SCAN+rVV10. Any faces with which it leaves its phase are passed over, so its faces needn't be those that it has at other thicknesses. The bare film that its change counts from is only metastable, 0.29 J/m² over one that has left the phase, in r²SCAN+rVV10.", "r²SCAN+rVV10": 0.68, "r²SCAN": 0.542, "PBEsol": 0.472, "LDA": 0.513, "one-shot HSE06": 0.565}, {"member": "polar orthorhombic (Pca2₁), (111)", "note": "A film that we count as having left this phase is 0.05 J/m² lower in r²SCAN+rVV10. Its faces have over 11 μC/cm² of uncancelled charge."}, {"member": "tetragonal (P4₂/nmc), (101)", "r²SCAN+rVV10": 0.636, "r²SCAN": 0.44, "PBEsol": 0.43, "LDA": 0.545, "one-shot HSE06": 0.393}], "agreement": {"margin": 0.02, "all methods": {"on_each_member's_sign": {"agree": 4, "disagree": 0}, "on_each_pair's_order": {"agree": 3, "disagree": 2, "too_close_to_tell": 1}}, "r²SCAN against r²SCAN+rVV10": {"on_each_member's_sign": {"agree": 4, "disagree": 0}, "on_each_pair's_order": {"agree": 5, "disagree": 0, "too_close_to_tell": 1}, "mean_difference": -0.173, "mean_absolute_difference_as_percent_of_the_mean_size": 25.2, "mean_absolute_difference_in_changes_between_members_as_percent_of_their_mean_size": 27.2}, "PBEsol against r²SCAN+rVV10": {"on_each_member's_sign": {"agree": 4, "disagree": 0}, "on_each_pair's_order": {"agree": 5, "disagree": 0, "too_close_to_tell": 1}, "mean_difference": -0.197, "mean_absolute_difference_as_percent_of_the_mean_size": 28.7, "mean_absolute_difference_in_changes_between_members_as_percent_of_their_mean_size": 20.1}, "LDA against r²SCAN+rVV10": {"on_each_member's_sign": {"agree": 4, "disagree": 0}, "on_each_pair's_order": {"agree": 4, "disagree": 1, "too_close_to_tell": 1}, "mean_difference": -0.106, "mean_absolute_difference_as_percent_of_the_mean_size": 15.5, "mean_absolute_difference_in_changes_between_members_as_percent_of_their_mean_size": 37.4}, "one-shot HSE06 against r²SCAN+rVV10": {"on_each_member's_sign": {"agree": 4, "disagree": 0}, "on_each_pair's_order": {"agree": 5, "disagree": 1}, "mean_difference": -0.194, "mean_absolute_difference_as_percent_of_the_mean_size": 28.2, "mean_absolute_difference_in_changes_between_members_as_percent_of_their_mean_size": 61.3}}}, {"quantity": "the film's energy over the compound's usual crystal, against free HF at 0 K, in meV per cation", "methods_and_checks": ["Single points, in VASP unless another code is named, on r²SCAN+rVV10 structures that the learned potential PET-MAD searched, at 0 K with static nuclei. One-shot HSE06 is HSE06's energy and levels on r²SCAN+rVV10's orbitals, without self-consistency. It hasn't been checked against measurements. A search with twice the effort, from another seed, found a lower form, by over 0.02 J/m², in 3 of 34 films with an ending or moved ions that keep their phase. The largest gain was 0.09 J/m², or 8% of their mean surface energy. The records give the forms so found, but a film with no such start may have missed as much."], "members": [{"member": "cubic (Fm-3m), (111)", "note": "It has left its phase, as it was cut, and its middle fits the tetragonal (P4₂/nmc) crystal.", "r²SCAN+rVV10": 231.0, "r²SCAN": 196.0, "PBEsol": 190.4, "LDA": 196.3, "one-shot HSE06": 196.6}, {"member": "cubic P-43m (the rhombohedral R3m phase before any strain), (111)", "note": "It has left its phase, as it was cut, and its middle fits the tetragonal (P4₂/nmc) crystal. Its cut leaves two unlike faces.", "r²SCAN+rVV10": 236.2, "r²SCAN": 200.8, "PBEsol": 194.4, "LDA": 199.0, "one-shot HSE06": 201.9}, {"member": "monoclinic (P2₁/c), (-111)", "r²SCAN+rVV10": 165.8, "r²SCAN": 119.6, "PBEsol": 121.0, "LDA": 144.5, "one-shot HSE06": 116.9}, {"member": "monoclinic (P2₁/c), (111)", "r²SCAN+rVV10": 255.1, "r²SCAN": 196.2, "PBEsol": 190.4, "LDA": 227.7, "one-shot HSE06": 181.3}, {"member": "non-polar orthorhombic (Pbcn), (111)", "note": "A film that we count as having left this phase is 0.21 J/m² lower in r²SCAN+rVV10. ZrO2's free Pbcn crystal isn't quite a minimum in r²SCAN+rVV10. Any faces with which it leaves its phase are passed over, so its faces needn't be those that it has at other thicknesses. The bare film that its change counts from is only metastable, 0.29 J/m² over one that has left the phase, in r²SCAN+rVV10.", "r²SCAN+rVV10": 347.0, "r²SCAN": 288.9, "PBEsol": 301.6, "LDA": 352.5, "one-shot HSE06": 278.6}, {"member": "polar orthorhombic (Pca2₁), (111)", "note": "A film that we count as having left this phase is 0.05 J/m² lower in r²SCAN+rVV10. Its faces have over 11 μC/cm² of uncancelled charge.", "r²SCAN+rVV10": 265.4, "r²SCAN": 222.7, "PBEsol": 218.2, "LDA": 235.6, "one-shot HSE06": 217.8}, {"member": "tetragonal (P4₂/nmc), (101)", "r²SCAN+rVV10": 241.5, "r²SCAN": 204.5, "PBEsol": 200.7, "LDA": 209.5, "one-shot HSE06": 208.2}], "agreement": {"margin": 3.0, "all methods": {"on_each_member's_sign": {"agree": 7, "disagree": 0}, "on_each_pair's_order": {"agree": 17, "disagree": 3, "too_close_to_tell": 1}}, "r²SCAN against r²SCAN+rVV10": {"on_each_member's_sign": {"agree": 7, "disagree": 0}, "on_each_pair's_order": {"agree": 18, "disagree": 2, "too_close_to_tell": 1}, "mean_difference": -44.8, "mean_absolute_difference_as_percent_of_the_mean_size": 18.0, "mean_absolute_difference_in_changes_between_members_as_percent_of_their_mean_size": 20.0}, "PBEsol against r²SCAN+rVV10": {"on_each_member's_sign": {"agree": 7, "disagree": 0}, "on_each_pair's_order": {"agree": 18, "disagree": 2, "too_close_to_tell": 1}, "mean_difference": -46.5, "mean_absolute_difference_as_percent_of_the_mean_size": 18.7, "mean_absolute_difference_in_changes_between_members_as_percent_of_their_mean_size": 14.1}, "LDA against r²SCAN+rVV10": {"on_each_member's_sign": {"agree": 7, "disagree": 0}, "on_each_pair's_order": {"agree": 20, "disagree": 0, "too_close_to_tell": 1}, "mean_difference": -25.3, "mean_absolute_difference_as_percent_of_the_mean_size": 10.8, "mean_absolute_difference_in_changes_between_members_as_percent_of_their_mean_size": 25.3}, "one-shot HSE06 against r²SCAN+rVV10": {"on_each_member's_sign": {"agree": 7, "disagree": 0}, "on_each_pair's_order": {"agree": 18, "disagree": 3}, "mean_difference": -48.7, "mean_absolute_difference_as_percent_of_the_mean_size": 19.6, "mean_absolute_difference_in_changes_between_members_as_percent_of_their_mean_size": 32.3}}}, {"quantity": "the film's gap, in eV", "methods_and_checks": ["Single points, in VASP unless another code is named, on r²SCAN+rVV10 structures that the learned potential PET-MAD searched, at 0 K with static nuclei. One-shot HSE06 is HSE06's energy and levels on r²SCAN+rVV10's orbitals, without self-consistency. The crystals' ionisation energies in HSE06, one-shot or self-consistent, against 9 from photoemission on oxides and GaN: 7% off on average (our mark is 10%), and 3 are too large in size; the changes between them are 71% off (mark 50%), and 24 of 27 go the right way. This missed our marks. A search with twice the effort, from another seed, found a lower form, by over 0.02 J/m², in 3 of 34 films with an ending or moved ions that keep their phase. The largest gain was 0.09 J/m², or 8% of their mean surface energy. The records give the forms so found, but a film with no such start may have missed as much. With hydrogen on the faces, the levels depend on which of several nearly tied arrangements is lowest. In 33 of our first 94 watered films with several forms, those within 0.1 eV of each other differed by over 0.5 eV in the vacuum's step, and by up to 1.9 eV, or 30% of an ionisation energy. One-shot gaps are wider than self-consistent ones by 10% in TiO2, 32% in CeO2, and within 5% of them in our other compounds that had both."], "members": [{"member": "cubic (Fm-3m), (111)", "note": "It has left its phase, as it was cut, and its middle fits the tetragonal (P4₂/nmc) crystal.", "r²SCAN+rVV10": 4.58, "one-shot HSE06": 5.81}, {"member": "cubic P-43m (the rhombohedral R3m phase before any strain), (111)", "note": "It has left its phase, as it was cut, and its middle fits the tetragonal (P4₂/nmc) crystal. Its cut leaves two unlike faces.", "r²SCAN+rVV10": 4.52, "one-shot HSE06": 5.75}, {"member": "monoclinic (P2₁/c), (-111)", "r²SCAN+rVV10": 4.29, "one-shot HSE06": 5.47}, {"member": "monoclinic (P2₁/c), (111)", "r²SCAN+rVV10": 4.29, "one-shot HSE06": 5.47}, {"member": "non-polar orthorhombic (Pbcn), (111)", "note": "A film that we count as having left this phase is 0.21 J/m² lower in r²SCAN+rVV10. ZrO2's free Pbcn crystal isn't quite a minimum in r²SCAN+rVV10. Any faces with which it leaves its phase are passed over, so its faces needn't be those that it has at other thicknesses. The bare film that its change counts from is only metastable, 0.29 J/m² over one that has left the phase, in r²SCAN+rVV10.", "r²SCAN+rVV10": 4.27, "one-shot HSE06": 5.54}, {"member": "polar orthorhombic (Pca2₁), (111)", "note": "A film that we count as having left this phase is 0.05 J/m² lower in r²SCAN+rVV10. Its faces have over 11 μC/cm² of uncancelled charge.", "r²SCAN+rVV10": 3.35, "one-shot HSE06": 4.56}, {"member": "tetragonal (P4₂/nmc), (101)", "r²SCAN+rVV10": 4.54, "one-shot HSE06": 5.79}], "agreement": {"margin": 0.05, "one-shot HSE06 against r²SCAN+rVV10": {"on_each_member's_sign": {"agree": 7, "disagree": 0}, "on_each_pair's_order": {"agree": 16, "disagree": 0, "too_close_to_tell": 5}, "mean_difference": 1.22, "mean_absolute_difference_as_percent_of_the_mean_size": 28.7, "mean_absolute_difference_in_changes_between_members_as_percent_of_their_mean_size": 9.6}}}, {"quantity": "the crystal's ionisation energy through the film's faces, as their mean, in eV", "methods_and_checks": ["Single points, in VASP unless another code is named, on r²SCAN+rVV10 structures that the learned potential PET-MAD searched, at 0 K with static nuclei. One-shot HSE06 is HSE06's energy and levels on r²SCAN+rVV10's orbitals, without self-consistency. The crystals' ionisation energies in HSE06, one-shot or self-consistent, against 9 from photoemission on oxides and GaN: 7% off on average (our mark is 10%), and 3 are too large in size; the changes between them are 71% off (mark 50%), and 24 of 27 go the right way. This missed our marks. A search with twice the effort, from another seed, found a lower form, by over 0.02 J/m², in 3 of 34 films with an ending or moved ions that keep their phase. The largest gain was 0.09 J/m², or 8% of their mean surface energy. The records give the forms so found, but a film with no such start may have missed as much. With hydrogen on the faces, the levels depend on which of several nearly tied arrangements is lowest. In 33 of our first 94 watered films with several forms, those within 0.1 eV of each other differed by over 0.5 eV in the vacuum's step, and by up to 1.9 eV, or 30% of an ionisation energy. One-shot gaps are wider than self-consistent ones by 10% in TiO2, 32% in CeO2, and within 5% of them in our other compounds that had both."], "members": [{"member": "cubic (Fm-3m), (111)", "note": "It has left its phase, as it was cut, and its middle fits the tetragonal (P4₂/nmc) crystal."}, {"member": "cubic P-43m (the rhombohedral R3m phase before any strain), (111)", "note": "It has left its phase, as it was cut, and its middle fits the tetragonal (P4₂/nmc) crystal. Its cut leaves two unlike faces."}, {"member": "monoclinic (P2₁/c), (-111)", "r²SCAN+rVV10": 6.75, "one-shot HSE06": 7.48}, {"member": "monoclinic (P2₁/c), (111)", "r²SCAN+rVV10": 7.65, "one-shot HSE06": 8.38}, {"member": "non-polar orthorhombic (Pbcn), (111)", "note": "A film that we count as having left this phase is 0.21 J/m² lower in r²SCAN+rVV10. ZrO2's free Pbcn crystal isn't quite a minimum in r²SCAN+rVV10. Any faces with which it leaves its phase are passed over, so its faces needn't be those that it has at other thicknesses. The bare film that its change counts from is only metastable, 0.29 J/m² over one that has left the phase, in r²SCAN+rVV10.", "r²SCAN+rVV10": 7.58, "one-shot HSE06": 8.33}, {"member": "polar orthorhombic (Pca2₁), (111)", "note": "A film that we count as having left this phase is 0.05 J/m² lower in r²SCAN+rVV10. Its faces have over 11 μC/cm² of uncancelled charge."}, {"member": "tetragonal (P4₂/nmc), (101)", "r²SCAN+rVV10": 7.83, "one-shot HSE06": 8.54}], "agreement": {"margin": 0.05, "one-shot HSE06 against r²SCAN+rVV10": {"on_each_member's_sign": {"agree": 4, "disagree": 0}, "on_each_pair's_order": {"agree": 5, "disagree": 0, "too_close_to_tell": 1}, "mean_difference": 0.73, "mean_absolute_difference_as_percent_of_the_mean_size": 9.8, "mean_absolute_difference_in_changes_between_members_as_percent_of_their_mean_size": 3.6}}}, {"quantity": "the energy of the change from the bare film, against free HF at 0 K, in eV for each (HF taken up)", "methods_and_checks": ["Single points, in VASP unless another code is named, on r²SCAN+rVV10 structures that the learned potential PET-MAD searched, at 0 K with static nuclei. One-shot HSE06 is HSE06's energy and levels on r²SCAN+rVV10's orbitals, without self-consistency. It hasn't been checked against measurements. A search with twice the effort, from another seed, found a lower form, by over 0.02 J/m², in 3 of 34 films with an ending or moved ions that keep their phase. The largest gain was 0.09 J/m², or 8% of their mean surface energy. The records give the forms so found, but a film with no such start may have missed as much."], "members": [{"member": "cubic (Fm-3m), (111)", "note": "It has left its phase, as it was cut, and its middle fits the tetragonal (P4₂/nmc) crystal.", "r²SCAN+rVV10": -2.622, "r²SCAN": -2.61, "PBEsol": -2.377, "LDA": -2.51, "one-shot HSE06": -2.474}, {"member": "cubic P-43m (the rhombohedral R3m phase before any strain), (111)", "note": "It has left its phase, as it was cut, and its middle fits the tetragonal (P4₂/nmc) crystal. Its cut leaves two unlike faces.", "r²SCAN+rVV10": -2.444, "r²SCAN": -2.391, "PBEsol": -2.249, "LDA": -2.508, "one-shot HSE06": -2.307}, {"member": "monoclinic (P2₁/c), (-111)", "r²SCAN+rVV10": -2.116, "r²SCAN": -1.962, "PBEsol": -1.788, "LDA": -2.138, "one-shot HSE06": -1.722}, {"member": "monoclinic (P2₁/c), (111)", "r²SCAN+rVV10": -2.273, "r²SCAN": -2.172, "PBEsol": -2.053, "LDA": -2.408, "one-shot HSE06": -2.019}, {"member": "non-polar orthorhombic (Pbcn), (111)", "note": "A film that we count as having left this phase is 0.21 J/m² lower in r²SCAN+rVV10. ZrO2's free Pbcn crystal isn't quite a minimum in r²SCAN+rVV10. Any faces with which it leaves its phase are passed over, so its faces needn't be those that it has at other thicknesses. The bare film that its change counts from is only metastable, 0.29 J/m² over one that has left the phase, in r²SCAN+rVV10.", "r²SCAN+rVV10": -2.571, "r²SCAN": -2.349, "PBEsol": -2.312, "LDA": -2.83, "one-shot HSE06": -1.969}, {"member": "polar orthorhombic (Pca2₁), (111)", "note": "A film that we count as having left this phase is 0.05 J/m² lower in r²SCAN+rVV10. Its faces have over 11 μC/cm² of uncancelled charge.", "r²SCAN+rVV10": -2.232, "r²SCAN": -2.124, "PBEsol": -2.028, "LDA": -2.426, "one-shot HSE06": -2.003}, {"member": "tetragonal (P4₂/nmc), (101)", "r²SCAN+rVV10": -2.34, "r²SCAN": -2.268, "PBEsol": -2.16, "LDA": -2.456, "one-shot HSE06": -2.176}], "agreement": {"margin": 0.03, "all methods": {"on_each_member's_sign": {"agree": 7, "disagree": 0}, "on_each_pair's_order": {"agree": 13, "disagree": 5, "too_close_to_tell": 3}}, "r²SCAN against r²SCAN+rVV10": {"on_each_member's_sign": {"agree": 7, "disagree": 0}, "on_each_pair's_order": {"agree": 20, "disagree": 1}, "mean_difference": 0.103, "mean_absolute_difference_as_percent_of_the_mean_size": 4.3, "mean_absolute_difference_in_changes_between_members_as_percent_of_their_mean_size": 36.7}, "PBEsol against r²SCAN+rVV10": {"on_each_member's_sign": {"agree": 7, "disagree": 0}, "on_each_pair's_order": {"agree": 20, "disagree": 0, "too_close_to_tell": 1}, "mean_difference": 0.233, "mean_absolute_difference_as_percent_of_the_mean_size": 9.8, "mean_absolute_difference_in_changes_between_members_as_percent_of_their_mean_size": 25.9}, "LDA against r²SCAN+rVV10": {"on_each_member's_sign": {"agree": 7, "disagree": 0}, "on_each_pair's_order": {"agree": 17, "disagree": 1, "too_close_to_tell": 3}, "mean_difference": -0.0969, "mean_absolute_difference_as_percent_of_the_mean_size": 5.4, "mean_absolute_difference_in_changes_between_members_as_percent_of_their_mean_size": 64.6}, "one-shot HSE06 against r²SCAN+rVV10": {"on_each_member's_sign": {"agree": 7, "disagree": 0}, "on_each_pair's_order": {"agree": 16, "disagree": 4, "too_close_to_tell": 1}, "mean_difference": 0.275, "mean_absolute_difference_as_percent_of_the_mean_size": 11.6, "mean_absolute_difference_in_changes_between_members_as_percent_of_their_mean_size": 83.5}}}, {"quantity": "the mean surface stress, in N/m", "methods_and_checks": ["Single points, in VASP unless another code is named, on r²SCAN+rVV10 structures that the learned potential PET-MAD searched, at 0 K with static nuclei. One-shot HSE06 is HSE06's energy and levels on r²SCAN+rVV10's orbitals, without self-consistency. It hasn't been checked against measurements. A search with twice the effort, from another seed, found a lower form, by over 0.02 J/m², in 3 of 34 films with an ending or moved ions that keep their phase. The largest gain was 0.09 J/m², or 8% of their mean surface energy. The records give the forms so found, but a film with no such start may have missed as much."], "members": [{"member": "cubic (Fm-3m), (111)", "note": "It has left its phase, as it was cut, and its middle fits the tetragonal (P4₂/nmc) crystal."}, {"member": "cubic P-43m (the rhombohedral R3m phase before any strain), (111)", "note": "It has left its phase, as it was cut, and its middle fits the tetragonal (P4₂/nmc) crystal. Its cut leaves two unlike faces."}, {"member": "monoclinic (P2₁/c), (-111)", "r²SCAN+rVV10": 3.05}, {"member": "monoclinic (P2₁/c), (111)", "r²SCAN+rVV10": 2.6}, {"member": "non-polar orthorhombic (Pbcn), (111)", "note": "A film that we count as having left this phase is 0.21 J/m² lower in r²SCAN+rVV10. ZrO2's free Pbcn crystal isn't quite a minimum in r²SCAN+rVV10. Any faces with which it leaves its phase are passed over, so its faces needn't be those that it has at other thicknesses. The bare film that its change counts from is only metastable, 0.29 J/m² over one that has left the phase, in r²SCAN+rVV10.", "r²SCAN+rVV10": 3.64}, {"member": "polar orthorhombic (Pca2₁), (111)", "note": "A film that we count as having left this phase is 0.05 J/m² lower in r²SCAN+rVV10. Its faces have over 11 μC/cm² of uncancelled charge."}, {"member": "tetragonal (P4₂/nmc), (101)", "r²SCAN+rVV10": 2.64}]}]}